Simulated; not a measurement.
{"material": "amorphous Nb₀.₇Ba₀.₃O₂.₀₅ on Ge", "family": "amorphous insulators on silicon, germanium and other cubic channels", "design": {"channel": "Ge", "host": "Nb", "guest": "Ba", "share": 0.3, "nitrogen": 0}, "what": "one periodic stack of amorphous Nb₀.₇Ba₀.₃O₂.₀₅ and Ge(001), with two interfaces", "formula": "Ba12Nb28Ge88O98", "method": "A stack is periodic, with two abrupt interfaces on Ge(001), and has no native oxide, interlayer, hydrogen or fixed charge. The insulator has just enough extra anions to take the electrons of the faces' cut bonds. The insulator was melted and quenched between the faces by the learned potential PET-MAD, with every mass set to 25 u, under restraints that keep the channel whole, its back bonds free of anions, the anions apart and the film unpolarised. Then r²SCAN relaxed it for up to about eight steps at one k-point, with the channel's inner planes held, and lined up the two sides by the potentials at their atoms. The insulator's edges are medians over 6 cells of the glass alone, which PET-MAD quenched and r²SCAN relaxed. They are from PBE0 with 1/ε∞ of exact exchange, in one snapshot of PET-MAD's zero-point and 300 K vibrations. The channel's edges are HSE06's at r²SCAN's lattice, with the valence edge raised as spin–orbit coupling raises r²SCAN's. The code is our DFT code, but for the channel's lattice and spin–orbit shift and the glass's ε∞, which are VASP's.", "check_against_measurements": {"summary": "This method failed its check, against internal photoemission from one group on 12 channels and photoemission from seven groups on silicon. Between channels, a change in the insulator's conduction edge over the channel's valence edge was 0.68 eV off (root mean square), where 0.5 was allowed and predicting no change gives 0.70. A change of insulator was 0.69 eV off for electrons, against 0.64, and 0.87 for holes, against 0.92. Without silica, both were about twice as far off as predicting no change. Against internal photoemission, the conduction edges of insulators other than silica lay 0.5 eV too low on silicon, on average, and 0.5 eV too high on germanium. Barriers for holes were 0.7 eV too high on average, and Al₂O₃'s and HfO₂'s on silicon 0.9 to 2.3 eV too high. Nine of the alloy channels weren't compared, SiGe among them. The channel's gap, which the barrier for electrons subtracts, is unchecked, as are the density, the permittivity and the bonds.", "properties": {}}, "caveats": ["The potential feels no long-range field, and it sets where the ions near the interface end up, and so the interface's dipole. Melting eight pairs again in r²SCAN moved their mean barriers by up to 0.7 eV, and the standard errors leave that out.", "A stack has a gap if r²SCAN gives it over 0.3 eV at its one k-point. The others are averaged in, and the mean is unsound if they are the majority.", "By our own rule, a cell is partly crystallised if its cations' strongest Bragg peak is over half a perfect crystal's. Glassy ones have 0.15 to 0.4 of it, and some lie between.", "The hybrid's gaps of these glasses can miss those of real films by about 2 eV either way. Silica's is 9.9 eV against a measured 8.9 (Afanas'ev and Stesmans, 2000)."], "this_stack": {"electron_barrier_ev": 2.207, "hole_barrier_ev": 2.84, "r2scan_gap_at_one_k_point_ev": 0.881}, "mean_of_all_stacks": {"electron_barrier_ev": 1.734, "hole_barrier_ev": 3.314, "percent_with_a_gap": 100.0}, "partly_crystallised": false, "strongest_bragg_peak_of_the_cations": 0.251, "mean_atom_of_the_channel_faces": {"bonds_to_insulator_anions": 2.0, "bonds_to_insulator_cations": 0.0, "bonds_along_the_face": 0.0, "share_with_under_four_bonds": 0.0}, "largest_force_left_ev_angstrom": 0.414, "quench_ps": 13.8, "structure_from_learned_potential": {"lattice_angstrom": [[11.361, 0.0, 0.0], [0.0, 11.361, 0.0], [0.0, 0.0, 37.039]], "sites_fractional": [["Ge", 0.986, 0.9823, 0.3794], ["Ge", 0.2824, 0.2753, 0.3843], ["Ge", 0.0364, 0.5032, 0.3852], ["Ge", 0.2282, 0.7307, 0.3898], ["Ge", 0.5321, 0.024, 0.3889], ["Ge", 0.7594, 0.2173, 0.3842], ["Ge", 0.4898, 0.4868, 0.381], ["Ge", 0.7739, 0.7709, 0.3842], ["Ge", 0.1422, 0.3778, 0.343], ["Ge", 0.391, 0.1269, 0.348], ["Ge", 0.1309, 0.8657, 0.3464], ["Ge", 0.3708, 0.6318, 0.3473], ["Ge", 0.6386, 0.3675, 0.3486], ["Ge", 0.8815, 0.1193, 0.34], ["Ge", 0.6258, 0.8776, 0.3476], ["Ge", 0.8847, 0.6189, 0.3496], ["Ge", 0.007, 0.254, 0.3066], ["Ge", 0.2541, 0.0026, 0.3099], ["Ge", 0.0003, 0.7478, 0.3079], ["Ge", 0.2575, 0.5068, 0.3057], ["Ge", 0.5058, 0.2533, 0.3078], ["Ge", 0.7472, 0.9967, 0.3059], ["Ge", 0.5015, 0.752, 0.3089], ["Ge", 0.7543, 0.501, 0.3096], ["Ge", 0.125, 0.125, 0.2684], ["Ge", 0.375, 0.375, 0.2684], ["Ge", 0.125, 0.625, 0.2684], ["Ge", 0.375, 0.875, 0.2684], ["Ge", 0.625, 0.125, 0.2684], ["Ge", 0.875, 0.375, 0.2684], ["Ge", 0.625, 0.625, 0.2684], ["Ge", 0.875, 0.875, 0.2684], ["Ge", 0.0, 0.0, 0.23], ["Ge", 0.25, 0.25, 0.23], ["Ge", 0.0, 0.5, 0.23], ["Ge", 0.25, 0.75, 0.23], ["Ge", 0.5, 0.0, 0.23], ["Ge", 0.75, 0.25, 0.23], ["Ge", 0.5, 0.5, 0.23], ["Ge", 0.75, 0.75, 0.23], ["Ge", 0.125, 0.375, 0.1917], ["Ge", 0.375, 0.125, 0.1917], ["Ge", 0.125, 0.875, 0.1917], ["Ge", 0.375, 0.625, 0.1917], ["Ge", 0.625, 0.375, 0.1917], ["Ge", 0.875, 0.125, 0.1917], ["Ge", 0.625, 0.875, 0.1917], ["Ge", 0.875, 0.625, 0.1917], ["Ge", 0.0, 0.25, 0.1534], ["Ge", 0.25, 0.0, 0.1534], ["Ge", 0.0, 0.75, 0.1534], ["Ge", 0.25, 0.5, 0.1534], ["Ge", 0.5, 0.25, 0.1534], ["Ge", 0.75, 0.0, 0.1534], ["Ge", 0.5, 0.75, 0.1534], ["Ge", 0.75, 0.5, 0.1534], ["Ge", 0.125, 0.125, 0.115], ["Ge", 0.375, 0.375, 0.115], ["Ge", 0.125, 0.625, 0.115], ["Ge", 0.375, 0.875, 0.115], ["Ge", 0.625, 0.125, 0.115], ["Ge", 0.875, 0.375, 0.115], ["Ge", 0.625, 0.625, 0.115], ["Ge", 0.875, 0.875, 0.115], ["Ge", 0.9953, 0.0031, 0.0742], ["Ge", 0.2424, 0.258, 0.0756], ["Ge", 0.9911, 0.506, 0.0776], ["Ge", 0.2509, 0.7481, 0.077], ["Ge", 0.4912, 0.0095, 0.0796], ["Ge", 0.7534, 0.2493, 0.074], ["Ge", 0.4994, 0.4997, 0.0738], ["Ge", 0.7439, 0.7594, 0.0766], ["Ge", 0.1119, 0.386, 0.0383], ["Ge", 0.3708, 0.13, 0.0403], ["Ge", 0.1191, 0.8664, 0.04], ["Ge", 0.378, 0.6351, 0.0358], ["Ge", 0.6209, 0.3673, 0.0348], ["Ge", 0.8808, 0.1334, 0.0317], ["Ge", 0.6113, 0.8894, 0.0419], ["Ge", 0.8684, 0.6325, 0.0397], ["Ge", 0.0011, 0.2748, 0.9898], ["Ge", 0.2613, 0.9819, 0.0074], ["Ge", 0.0147, 0.7281, 0.9992], ["Ge", 0.2232, 0.5288, 0.0031], ["Ge", 0.4995, 0.2299, 0.9956], ["Ge", 0.7083, 0.0335, 0.0034], ["Ge", 0.4783, 0.7906, 0.999], ["Ge", 0.7282, 0.5226, 0.0022], ["O", 0.6997, 0.7053, 0.7029], ["O", 0.244, 0.3883, 0.8947], ["Ba", 0.5902, 0.2075, 0.8949], ["O", 0.8793, 0.3123, 0.6935], ["O", 0.3835, 0.805, 0.8499], ["Ba", 0.8369, 0.9947, 0.4646], ["O", 0.4154, 0.0686, 0.5116], ["O", 0.7446, 0.9274, 0.9706], ["O", 0.4291, 0.5193, 0.575], ["O", 0.0462, 0.6204, 0.5377], ["Ba", 0.4186, 0.3141, 0.7161], ["Nb", 0.8468, 0.4325, 0.921], ["Nb", 0.0271, 0.2356, 0.4334], ["O", 0.5688, 0.4912, 0.739], ["O", 0.2368, 0.5619, 0.849], ["Nb", 0.2646, 0.3034, 0.9361], ["O", 0.5975, 0.5932, 0.9861], ["Nb", 0.8691, 0.9168, 0.9369], ["O", 0.9432, 0.4108, 0.8283], ["Nb", 0.1085, 0.1077, 0.7642], ["O", 0.587, 0.4947, 0.4885], ["Nb", 0.1317, 0.0552, 0.9246], ["O", 0.8067, 0.1592, 0.8337], ["Ba", 0.8424, 0.1036, 0.5986], ["Nb", 0.8123, 0.3295, 0.8264], ["Nb", 0.3199, 0.701, 0.8221], ["O", 0.2736, 0.4385, 0.968], ["Nb", 0.8488, 0.7218, 0.7347], ["O", 0.6908, 0.5043, 0.906], ["O", 0.0248, 0.402, 0.4216], ["O", 0.2026, 0.3049, 0.6639], ["O", 0.7754, 0.3389, 0.7754], ["O", 0.9564, 0.9272, 0.6379], ["Nb", 0.3286, 0.2067, 0.8005], ["O", 0.1304, 0.6136, 0.4028], ["O", 0.2246, 0.4993, 0.6153], ["O", 0.3659, 0.891, 0.9857], ["O", 0.2013, 0.2231, 0.4216], ["Nb", 0.1808, 0.485, 0.6697], ["O", 0.7768, 0.3209, 0.6097], ["O", 0.3828, 0.2449, 0.8478], ["O", 0.193, 0.0647, 0.9744], ["O", 0.827, 0.9051, 0.7173], ["Nb", 0.6391, 0.6581, 0.9367], ["O", 0.226, 0.2287, 0.7531], ["O", 0.2905, 0.3805, 0.8031], ["O", 0.3912, 0.3804, 0.4057], ["Nb", 0.7985, 0.7741, 0.8589], ["Ba", 0.6422, 0.4556, 0.5647], ["O", 0.938, 0.7203, 0.8384], ["O", 0.7938, 0.5595, 0.9595], ["O", 0.8571, 0.2244, 0.4217], ["O", 0.5263, 0.6403, 0.9014], ["O", 0.2179, 0.0817, 0.8046], ["Nb", 0.7005, 0.5827, 0.4554], ["Ba", 0.081, 0.4667, 0.7751], ["O", 0.2604, 0.1549, 0.9107], ["Nb", 0.9298, 0.715, 0.5169], ["O", 0.6834, 0.0674, 0.5074], ["Nb", 0.1222, 0.7175, 0.7086], ["O", 0.4674, 0.9946, 0.4289], ["O", 0.1694, 0.9122, 0.9124], ["O", 0.7145, 0.7262, 0.4269], ["Ba", 0.9892, 0.6981, 0.6108], ["O", 0.6452, 0.2816, 0.7156], ["O", 0.3424, 0.7229, 0.6162], ["O", 0.8258, 0.5618, 0.7447], ["O", 0.523, 0.2606, 0.4649], ["O", 0.9638, 0.515, 0.9036], ["O", 0.6846, 0.6611, 0.8437], ["O", 0.662, 0.1079, 0.4016], ["O", 0.8779, 0.7981, 0.5547], ["O", 0.4565, 0.1798, 0.7742], ["O", 0.5355, 0.5385, 0.4249], ["O", 0.5643, 0.2604, 0.5446], ["O", 0.9747, 0.0267, 0.9522], ["O", 0.1359, 0.6486, 0.6608], ["O", 0.4487, 0.555, 0.8312], ["O", 0.3757, 0.7115, 0.7767], ["Nb", 0.3792, 0.5752, 0.6198], ["O", 0.7939, 0.626, 0.4962], ["O", 0.067, 0.9401, 0.7615], ["Nb", 0.5478, 0.1549, 0.5079], ["O", 0.9877, 0.1901, 0.7808], ["O", 0.6695, 0.4111, 0.838], ["O", 0.5483, 0.7841, 0.9567], ["O", 0.81, 0.3165, 0.8868], ["O", 0.9769, 0.8242, 0.4843], ["O", 0.8871, 0.3447, 0.9653], ["O", 0.752, 0.7578, 0.9125], ["Ba", 0.1019, 0.696, 0.8948], ["O", 0.9456, 0.7333, 0.6907], ["Nb", 0.4691, 0.4137, 0.4611], ["O", 0.4281, 0.2609, 0.9533], ["Nb", 0.7081, 0.4211, 0.7319], ["O", 0.7991, 0.5536, 0.6207], ["O", 0.5501, 0.6049, 0.6411], ["O", 0.0189, 0.1052, 0.8851], ["Nb", 0.7012, 0.6334, 0.6555], ["O", 0.7875, 0.0398, 0.9047], ["O", 0.613, 0.1326, 0.9781], ["Ba", 0.2767, 0.9929, 0.4602], ["O", 0.7821, 0.4818, 0.4318], ["O", 0.8479, 0.7992, 0.7794], ["O", 0.7532, 0.916, 0.8436], ["O", 0.353, 0.5022, 0.6714], ["O", 0.0793, 0.4107, 0.7068], ["O", 0.2322, 0.8256, 0.7086], ["O", 0.1564, 0.7659, 0.8159], ["Nb", 0.8286, 0.9008, 0.6661], ["Nb", 0.0509, 0.2579, 0.6816], ["Nb", 0.8864, 0.0431, 0.8623], ["Nb", 0.0148, 0.8279, 0.797], ["O", 0.2725, 0.802, 0.4271], ["O", 0.9754, 0.2293, 0.6379], ["O", 0.0535, 0.1257, 0.7113], ["O", 0.4784, 0.4134, 0.8823], ["O", 0.9257, 0.8728, 0.8895], ["O", 0.0309, 0.0597, 0.4189], ["O", 0.1067, 0.2644, 0.953], ["O", 0.0266, 0.7017, 0.7542], ["O", 0.0062, 0.459, 0.6416], ["O", 0.957, 0.7838, 0.9588], ["Nb", 0.5857, 0.5361, 0.8617], ["O", 0.8732, 0.8865, 0.3989], ["O", 0.2106, 0.5805, 0.7202], ["O", 0.7388, 0.4793, 0.6802], ["O", 0.0252, 0.2121, 0.4799], ["O", 0.7493, 0.0356, 0.6568], ["O", 0.3381, 0.4345, 0.4856], ["O", 0.7548, 0.7797, 0.6358], ["Ba", 0.4359, 0.687, 0.7153], ["Nb", 0.857, 0.3938, 0.6466], ["Ba", 0.7945, 0.123, 0.7382], ["O", 0.1226, 0.6279, 0.9806], ["Nb", 0.3402, 0.4257, 0.8515], ["Ba", 0.2167, 0.4727, 0.5458], ["O", 0.9766, 0.9605, 0.8255]]}, "structure_after_r2scan": {"lattice_angstrom": [[11.361, 0.0, 0.0], [0.0, 11.361, 0.0], [0.0, 0.0, 37.039]], "sites_fractional": [["Ge", 0.9802, 0.9835, 0.3783], ["Ge", 0.2777, 0.2771, 0.384], ["Ge", 0.0344, 0.5071, 0.3837], ["Ge", 0.2257, 0.7318, 0.3885], ["Ge", 0.5277, 0.0251, 0.3875], ["Ge", 0.7531, 0.2188, 0.3813], ["Ge", 0.4863, 0.4852, 0.3803], ["Ge", 0.7704, 0.7732, 0.383], ["Ge", 0.1397, 0.38, 0.3426], ["Ge", 0.3864, 0.1288, 0.3479], ["Ge", 0.1274, 0.8674, 0.3462], ["Ge", 0.3699, 0.6312, 0.3473], ["Ge", 0.6342, 0.3702, 0.3477], ["Ge", 0.8779, 0.1199, 0.3387], ["Ge", 0.6228, 0.8779, 0.347], ["Ge", 0.8806, 0.6202, 0.3497], ["Ge", 0.0064, 0.2537, 0.3059], ["Ge", 0.2524, 0.0021, 0.309], ["Ge", 0.9986, 0.7472, 0.3076], ["Ge", 0.2575, 0.5065, 0.3051], ["Ge", 0.5035, 0.2523, 0.3072], ["Ge", 0.7449, 0.9952, 0.3051], ["Ge", 0.5006, 0.7507, 0.3079], ["Ge", 0.7533, 0.5014, 0.3087], ["Ge", 0.125, 0.125, 0.2684], ["Ge", 0.375, 0.375, 0.2684], ["Ge", 0.125, 0.625, 0.2684], ["Ge", 0.375, 0.875, 0.2684], ["Ge", 0.625, 0.125, 0.2684], ["Ge", 0.875, 0.375, 0.2684], ["Ge", 0.625, 0.625, 0.2684], ["Ge", 0.875, 0.875, 0.2684], ["Ge", 0.0, 0.0, 0.23], ["Ge", 0.25, 0.25, 0.23], ["Ge", 0.0, 0.5, 0.23], ["Ge", 0.25, 0.75, 0.23], ["Ge", 0.5, 0.0, 0.23], ["Ge", 0.75, 0.25, 0.23], ["Ge", 0.5, 0.5, 0.23], ["Ge", 0.75, 0.75, 0.23], ["Ge", 0.125, 0.375, 0.1917], ["Ge", 0.375, 0.125, 0.1917], ["Ge", 0.125, 0.875, 0.1917], ["Ge", 0.375, 0.625, 0.1917], ["Ge", 0.625, 0.375, 0.1917], ["Ge", 0.875, 0.125, 0.1917], ["Ge", 0.625, 0.875, 0.1917], ["Ge", 0.875, 0.625, 0.1917], ["Ge", 0.0, 0.25, 0.1534], ["Ge", 0.25, 0.0, 0.1534], ["Ge", 0.0, 0.75, 0.1534], ["Ge", 0.25, 0.5, 0.1534], ["Ge", 0.5, 0.25, 0.1534], ["Ge", 0.75, 0.0, 0.1534], ["Ge", 0.5, 0.75, 0.1534], ["Ge", 0.75, 0.5, 0.1534], ["Ge", 0.125, 0.125, 0.115], ["Ge", 0.375, 0.375, 0.115], ["Ge", 0.125, 0.625, 0.115], ["Ge", 0.375, 0.875, 0.115], ["Ge", 0.625, 0.125, 0.115], ["Ge", 0.875, 0.375, 0.115], ["Ge", 0.625, 0.625, 0.115], ["Ge", 0.875, 0.875, 0.115], ["Ge", 0.9954, 0.0026, 0.0746], ["Ge", 0.2429, 0.2566, 0.0759], ["Ge", 0.9929, 0.5037, 0.0775], ["Ge", 0.2513, 0.747, 0.077], ["Ge", 0.4941, 0.0064, 0.0794], ["Ge", 0.7541, 0.2483, 0.0741], ["Ge", 0.4997, 0.5, 0.0741], ["Ge", 0.7461, 0.757, 0.0769], ["Ge", 0.1128, 0.3825, 0.0376], ["Ge", 0.3702, 0.1271, 0.0406], ["Ge", 0.1192, 0.8662, 0.0402], ["Ge", 0.3785, 0.6333, 0.0353], ["Ge", 0.6215, 0.3668, 0.035], ["Ge", 0.8812, 0.131, 0.0311], ["Ge", 0.6134, 0.8839, 0.0413], ["Ge", 0.8711, 0.6311, 0.0392], ["Ge", 0.0003, 0.2722, 0.9892], ["Ge", 0.2626, 0.9788, 0.0079], ["Ge", 0.016, 0.7284, 0.9993], ["Ge", 0.2232, 0.5267, 0.0031], ["Ge", 0.501, 0.227, 0.9972], ["Ge", 0.7101, 0.0289, 0.0033], ["Ge", 0.4792, 0.7876, 0.9986], ["Ge", 0.7297, 0.5213, 0.0031], ["O", 0.6712, 0.6942, 0.6955], ["O", 0.2514, 0.3752, 0.8931], ["Ba", 0.5577, 0.18, 0.8938], ["O", 0.8844, 0.2406, 0.6797], ["O", 0.3424, 0.7698, 0.8548], ["Ba", 0.8062, 0.0165, 0.4599], ["O", 0.4037, 0.0622, 0.511], ["O", 0.7427, 0.929, 0.9683], ["O", 0.4152, 0.5335, 0.573], ["O", 0.0259, 0.6567, 0.5386], ["Ba", 0.4253, 0.2723, 0.7035], ["Nb", 0.8449, 0.4268, 0.9196], ["Nb", 0.0197, 0.2402, 0.4315], ["O", 0.5383, 0.4601, 0.7357], ["O", 0.2256, 0.5313, 0.8424], ["Nb", 0.2662, 0.301, 0.9365], ["O", 0.6009, 0.5974, 0.9884], ["Nb", 0.8709, 0.9164, 0.9361], ["O", 0.9483, 0.3961, 0.8243], ["Nb", 0.1253, 0.0866, 0.7521], ["O", 0.583, 0.4977, 0.4884], ["Nb", 0.1346, 0.0514, 0.9248], ["O", 0.8223, 0.1535, 0.8294], ["Ba", 0.8107, 0.0583, 0.5939], ["Nb", 0.8122, 0.3258, 0.8271], ["Nb", 0.3061, 0.6762, 0.8193], ["O", 0.2712, 0.4398, 0.9666], ["Nb", 0.8206, 0.7188, 0.7339], ["O", 0.694, 0.5037, 0.9037], ["O", 0.0196, 0.4061, 0.42], ["O", 0.2054, 0.2783, 0.6531], ["O", 0.7673, 0.3297, 0.7752], ["O", 0.8881, 0.9042, 0.6402], ["Nb", 0.3405, 0.1873, 0.7933], ["O", 0.1256, 0.6175, 0.4023], ["O", 0.2161, 0.4962, 0.6127], ["O", 0.3658, 0.8876, 0.986], ["O", 0.1963, 0.2251, 0.4213], ["Nb", 0.1648, 0.4487, 0.6664], ["O", 0.7671, 0.2884, 0.6102], ["O", 0.3832, 0.2248, 0.8428], ["O", 0.1905, 0.0593, 0.975], ["O", 0.7706, 0.8862, 0.7152], ["Nb", 0.637, 0.6498, 0.9369], ["O", 0.2427, 0.2168, 0.7469], ["O", 0.2958, 0.3598, 0.7987], ["O", 0.3877, 0.3808, 0.4052], ["Nb", 0.7874, 0.7719, 0.8587], ["Ba", 0.6249, 0.4501, 0.5642], ["O", 0.9195, 0.7118, 0.837], ["O", 0.7889, 0.5496, 0.959], ["O", 0.8492, 0.2321, 0.4191], ["O", 0.5168, 0.6198, 0.9044], ["O", 0.2378, 0.0559, 0.7928], ["Nb", 0.6942, 0.5926, 0.4555], ["Ba", 0.0895, 0.4124, 0.7689], ["O", 0.2695, 0.1484, 0.9127], ["Nb", 0.9071, 0.7483, 0.5178], ["O", 0.6731, 0.0796, 0.5114], ["Nb", 0.0857, 0.6797, 0.7052], ["O", 0.4695, 0.9926, 0.4284], ["O", 0.1669, 0.9069, 0.9134], ["O", 0.7055, 0.7315, 0.425], ["Ba", 0.9595, 0.7068, 0.6099], ["O", 0.6558, 0.2672, 0.7133], ["O", 0.365, 0.6985, 0.6358], ["O", 0.7718, 0.57, 0.748], ["O", 0.5094, 0.2626, 0.4674], ["O", 0.9628, 0.5091, 0.9033], ["O", 0.6614, 0.6703, 0.8451], ["O", 0.6579, 0.1101, 0.4001], ["O", 0.8543, 0.8309, 0.5565], ["O", 0.4726, 0.1655, 0.7684], ["O", 0.5363, 0.5361, 0.4239], ["O", 0.5315, 0.2598, 0.5481], ["O", 0.9755, 0.0271, 0.9516], ["O", 0.0786, 0.5965, 0.659], ["O", 0.4409, 0.5417, 0.8299], ["O", 0.3739, 0.7119, 0.7764], ["Nb", 0.3742, 0.5512, 0.6218], ["O", 0.7795, 0.6513, 0.4966], ["O", 0.0631, 0.9241, 0.7585], ["Nb", 0.5304, 0.157, 0.5105], ["O", 0.0061, 0.1742, 0.7678], ["O", 0.6758, 0.4252, 0.8349], ["O", 0.5439, 0.7778, 0.9557], ["O", 0.8077, 0.3143, 0.8836], ["O", 0.9517, 0.858, 0.4855], ["O", 0.8851, 0.3363, 0.9639], ["O", 0.7449, 0.753, 0.9125], ["Ba", 0.1026, 0.6941, 0.8893], ["O", 0.9091, 0.7108, 0.6895], ["Nb", 0.4644, 0.4181, 0.4611], ["O", 0.4292, 0.2611, 0.9552], ["Nb", 0.6879, 0.4105, 0.7343], ["O", 0.8049, 0.5262, 0.6218], ["O", 0.5528, 0.5258, 0.6369], ["O", 0.0244, 0.0965, 0.884], ["Nb", 0.6897, 0.5946, 0.6536], ["O", 0.7939, 0.0402, 0.903], ["O", 0.6109, 0.1277, 0.9798], ["Ba", 0.2705, 0.9989, 0.4573], ["O", 0.7859, 0.4937, 0.435], ["O", 0.8393, 0.8072, 0.7771], ["O", 0.7524, 0.9175, 0.8428], ["O", 0.3386, 0.467, 0.6703], ["O", 0.0721, 0.3641, 0.6995], ["O", 0.1898, 0.792, 0.7008], ["O", 0.1405, 0.7374, 0.8111], ["Nb", 0.7528, 0.8671, 0.6637], ["Nb", 0.0566, 0.2069, 0.6643], ["Nb", 0.8916, 0.036, 0.8605], ["Nb", 0.0058, 0.817, 0.7937], ["O", 0.2678, 0.8041, 0.4261], ["O", 0.0063, 0.1404, 0.6238], ["O", 0.0969, 0.0915, 0.7003], ["O", 0.4822, 0.3934, 0.878], ["O", 0.9217, 0.8655, 0.8887], ["O", 0.0224, 0.0653, 0.4172], ["O", 0.1085, 0.2602, 0.953], ["O", 0.9972, 0.683, 0.7514], ["O", 0.0043, 0.3814, 0.6341], ["O", 0.9558, 0.7835, 0.9592], ["Nb", 0.5801, 0.5308, 0.8613], ["O", 0.8681, 0.889, 0.3981], ["O", 0.1871, 0.5512, 0.7166], ["O", 0.7539, 0.4583, 0.6843], ["O", 0.0124, 0.2204, 0.4779], ["O", 0.6685, 0.9905, 0.6494], ["O", 0.3335, 0.4473, 0.4849], ["O", 0.7158, 0.7375, 0.6283], ["Ba", 0.4064, 0.6646, 0.7123], ["Nb", 0.847, 0.3625, 0.6457], ["Ba", 0.7915, 0.1069, 0.7421], ["O", 0.1222, 0.6265, 0.9816], ["Nb", 0.3402, 0.4048, 0.8474], ["Ba", 0.2074, 0.5029, 0.5421], ["O", 0.9823, 0.9468, 0.8249]]}, "definitions": "The barrier for holes is the channel's valence edge less the insulator's, and that for electrons is the insulator's conduction edge less the channel's. By our own rule, the glass's valence edge passes over one filled level for every 20 anions, which in oxides usually puts it 0.2 to 0.7 eV under the highest, and with nitrogen can put it further. Its conduction edge passes over up to as many empty levels that are spread over fewer than ten atoms.", "run_times": ["r²SCAN and HSE06 on the channel's crystal in our DFT code (8 atoms): 44 s on 16 vCPUs (Intel Xeon).", "melt, quench and vibrations of the glass with PET-MAD, 6 runs (97 atoms): 1,991 to 2,211 s each on 4 vCPUs (AMD EPYC).", "r²SCAN relaxation of the glass in our DFT code, 6 runs (97 atoms): 237 to 617 s each on 16 vCPUs (AMD EPYC, Intel Xeon).", "levels of the glass in our DFT code, once with HSE06 and twice with dielectric-dependent PBE0, 6 runs (97 atoms): 329 to 655 s each on 16 vCPUs (AMD EPYC, Intel Xeon).", "melt and quench of the insulator on the channel with PET-MAD, 10 runs (226 atoms): 561 to 2,130 s each on 16 vCPUs (AMD EPYC, Intel Xeon).", "r²SCAN relaxation of the stack in our DFT code, 10 runs (226 atoms): 341 to 716 s each on 16 vCPUs (AMD EPYC, Intel Xeon)."]}